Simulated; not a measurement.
{"formula": "Cs2Pu3O8(TeO3)2", "space_group": "P-1", "property": "relaxed structure and formation energy", "method": {"name": "r²SCAN+U (U = 1 eV on Pu)", "program": "dft", "known_error": "On 18 oxides and halides of Np and Pu in our tests, each left out of the fit of its elements' energies, it missed measured formation enthalpies by 0.04 eV per atom on average, but, partly against estimated enthalpies, it put some halides 0.05 to 0.27 too low."}, "notes": ["A learned potential took the relaxation's first steps, and DFT finished it. No distortion of lower symmetry was looked for, except any that an order of spins or orbitals brings, so the crystal may be unstable against one.", "The values with spin–orbit coupling rest on a further run, with no atom moved and the spins started along c. All the others leave it out.", "The hull is built from a list of measured and predicted phases of these elements, in the same method. Most of those were relaxed by a learned potential and then loosely by DFT, which in a few left the potential's cell as it was.", "The energies of the metals with a U, and of O₂, F₂ and Cl₂, each have a shift that is fitted to measured formation enthalpies.", "The density takes Pu's mass number as 244.", "A label such as Pu1 counts that element's sites, in the structure's order.", "The formation energy is relative to bcc Cs, Pu's fitted energy, trigonal Te and O₂'s fitted energy.", "Our list of phases has no other structure of this formula, so none was compared.", "The moments on plutonium are the spins alone, without the orbital moment, which opposes the spin and is usually as large or larger. The real moments on plutonium, and their order, may be quite different, or they may vanish.", "Plutonium has no stable isotope, so this crystal is radioactive.", "The formation energy isn't corrected for spin–orbit coupling.", "In our tests on NpO₂ and PuO₂, the gap in r²SCAN+U was 0.9 to 1.4 eV too narrow (against the measured gaps in McCleskey et al., J. Appl. Phys. 113, 013515, 2013).", "With spin–orbit coupling a gap in r²SCAN+U is usually too narrow, so it needn't be nearer the real one than the gap without.", "r²SCAN+U can choose the wrong magnetic order, or give one to a crystal that really has none."], "caution": "Some of these results are doubtful; see the notes after them.", "structure": {"cell": {"a": 6.955, "b": 7.568, "c": 8.557, "alpha": 109.22, "beta": 99.66, "gamma": 99.85}, "sites": [["Cs", "2i", 0.2932, 0.639, 0.1904], ["Pu", "1a", 0, 0, 0], ["Pu", "2i", 0.399, 0.8215, 0.776], ["Te", "2i", 0.1425, 0.3163, 0.462], ["O", "2i", 0.0298, 0.7554, 0.755], ["O", "2i", 0.0434, 0.1765, 0.9059], ["O", "2i", 0.2071, 0.5815, 0.5067], ["O", "2i", 0.3169, 0.9855, 0.0295], ["O", "2i", 0.3588, 0.2495, 0.3763], ["O", "2i", 0.3663, 0.0026, 0.6932], ["O", "2i", 0.4194, 0.6307, 0.8507]], "relaxed_in": "r²SCAN+U (U = 1 eV on Pu)", "before_relaxation": {"source": "a guess, made by putting other elements into another crystal's structure, and relaxing or resizing it with learned potentials", "space_group": "P-1", "cell": {"a": 6.903, "b": 7.768, "c": 8.712, "alpha": 111.82, "beta": 99.32, "gamma": 98.13}, "sites": [["Cs", "2i", 0.2967, 0.6383, 0.1931], ["Pu", "1a", 0, 0, 0], ["Pu", "2i", 0.3954, 0.8218, 0.7739], ["Te", "2i", 0.1478, 0.3239, 0.4684], ["O", "2i", 0.0295, 0.7725, 0.7476], ["O", "2i", 0.0391, 0.1867, 0.9248], ["O", "2i", 0.1982, 0.5797, 0.4999], ["O", "2i", 0.3129, 0.9953, 0.0285], ["O", "2i", 0.3661, 0.2575, 0.3789], ["O", "2i", 0.3726, 0.0032, 0.6963], ["O", "2i", 0.4066, 0.6294, 0.8416]]}}, "values": {"formation_energy_eV_per_atom": -2.239, "energy_above_hull_meV_per_atom": 65, "band_gap_eV": 1.51, "gap_is_direct": true, "least_direct_gap_eV": 1.51, "density_g_per_cm3": 6.03, "volume_Å3_per_atom": 19.37, "magnetic_order": "ferromagnetic", "kind_of_order_is_decided_in_this_method": false, "net_moment_μB_per_formula_unit": 6.0, "band_gap_with_spin_orbit_eV": 1.41, "dimensions_of_bonding": 3, "is_polar": false, "nearest_neighbours_Å": {"Pu–O": 1.77, "Te–O": 1.86, "Cs–O": 3.02}, "neighbours": {"Cs": "8 O at 3.02 to 3.63 Å [2 more O at 3.81 to 3.84 Å]", "Pu1": "6 O (2 at 1.78, 2 at 2.20 and 2 at 2.36 Å, the nearest two 180° apart)", "Pu2": "7 O (2 at 1.77 to 1.78 and 5 at 2.26 to 2.49 Å, the nearest two 177° apart) [distorted PuO₇ pentagonal bipyramid]", "Te": "3 O (1 at 1.86, 1 at 1.87 and 1 at 1.88 Å) [TeO₃ trigonal pyramid]", "O1": "1 Te at 1.88 Å, 2 Pu at 2.36 and 2.49 Å and 1 Cs at 3.63 Å", "O2": "1 Pu at 1.78 Å and 2 Cs at 3.06 and 3.48 Å", "O3": "1 Te at 1.87 Å, 1 Pu at 2.40 Å and 1 Cs at 3.02 Å", "O4": "3 Pu (1 at 2.20, 1 at 2.26 and 1 at 2.34 Å) and 1 Cs at 3.33 Å", "O5": "1 Te at 1.86 Å and 1 Pu at 2.33 Å", "O6": "1 Pu at 1.77 Å and 1 Cs at 3.03 Å", "O7": "1 Pu at 1.78 Å and 2 Cs at 3.07 and 3.16 Å"}, "shortest_distances_of_other_pairs_Å": {"Pu–Pu": 3.75, "Cs–Te": 4.02}, "lowest_mixture_of_other_formulas": [{"formula": "PuO2", "space_group": "Fm-3m", "share_of_atoms": 0.429, "formation_energy_eV_per_atom": -3.613, "structure_is_from": "the Materials Project"}, {"formula": "CsTe2O6", "space_group": "R-3m", "share_of_atoms": 0.286, "formation_energy_eV_per_atom": -1.388, "structure_is_from": "the Materials Project"}, {"formula": "Cs2TeO4", "space_group": "Pnma", "share_of_atoms": 0.222, "formation_energy_eV_per_atom": -1.615, "structure_is_from": "the Materials Project"}, {"formula": "O2", "share_of_atoms": 0.064}], "energy_above_that_mixture_meV_per_atom": 65}, "notes_on_the_results": {"notes": ["Through its 6 O, Pu1 shares edges with 2 Pu, and corners with 2 Pu (Pu–O–Pu 132°) and 2 Te. Through its 7 O, Pu2 shares edges with 2 Pu, and corners with 1 Pu and 3 Te. Through its 3 O, Te shares corners with 4 Pu. That count leaves out Cs.", "The magnetic order is undecided, since the lowest states are too close to rank with confidence.", "Occupations of the f shells' natural orbitals, out of 1 for each spin, with U = 1 eV on Pu: Pu1, majority 0.99, 0.98, 0.66, 0.36, 0.32, 0.14, 0.12 and minority 0.57, 0.26, 0.23, 0.13, 0.08, 0.06, 0.01; Pu2, majority 0.99, 0.98, 0.67, 0.34, 0.33, 0.12, 0.11 and minority 0.58, 0.24 × 2, 0.11, 0.08, 0.04, 0.02. These 5f orbitals are found without spin–orbit coupling, which would mix them, so the real states are combinations of them.", "The electrons with a U may settle in several states, and this is the lowest that a search found in this cell.", "The band gap is direct, at the zone-boundary point k = (0, 0.5, −0.5). Both edges of the gap belong to the majority spin. The conduction bands are as low at the zone-boundary point k = (0, 0.5, 0), to within 0.01 eV. Here k is in the reciprocal axes of the conventional cell."]}, "run_times": {"relaxation_and_ground_state": ["The learned potential PET-OMat, first guess at the structure, which DFT may not use (21 atoms): 11 s on 4 vCPUs (AMD EPYC).", "r²SCAN+U single point, 32 runs (spin-polarised): from 11 s (21 atoms, 18 k-points, light settings) to 12 min (42 atoms, 60 k-points) on 16 vCPUs, summing to 44 min.", "r²SCAN+U single point (21 atoms, 18 k-points, light settings): 61 s on 4 vCPUs (Intel Xeon).", "r²SCAN+U search for the lowest filling of the orbitals, 2 runs (21 atoms, 8 k-points, spin-polarised, light settings): 1.9 to 2.0 min each on 4 vCPUs (Intel Xeon).", "r²SCAN+U relaxation (21 atoms, 48 k-points, spin-polarised, 13 steps): 8.9 min on 16 vCPUs (Intel Xeon).", "r²SCAN+U single point with band energies, 4 runs (21 atoms, spin-polarised): from 29 s (18 k-points, bands at 18 k-points) to 6.9 min (120 k-points, bands at 45 k-points) on 16 vCPUs, summing to 14 min.", "r²SCAN+U+SOC single point with band energies, 2 runs (21 atoms, 18 k-points): 3.0 min (bands at 18 k-points) and 21 min (with a search for the band edges over many further k-points) on 16 vCPUs (AMD EPYC).", "Together these used 25 vCPU-hours."]}}